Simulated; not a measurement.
{"material": "amorphous La₀.₆Al₀.₄O₁.₅ on GaN", "family": "amorphous insulators on GaN and silicon carbide", "design": {"channel": "GaN", "host": "La", "guest": "Al", "share": 0.4, "nitrogen": 0}, "what": "one cell of amorphous La₀.₆Al₀.₄O₁.₅", "formula": "Al16La24O60", "method": "Quenched from the melt with the learned potential PET-MAD, which also gave the vibrations, and relaxed with its cell in r²SCAN (our DFT code). The gap with vibrations is from one snapshot, so its difference from the gap at rest is noisy. A gap is at Γ. It passes over one filled level for every 20 anions, and up to as many empty ones that are spread over fewer than ten atoms. The optical permittivity is from r²SCAN in VASP.", "check_against_measurements": {"summary": "Barriers for holes were compared with 18 photoemission values from three groups, mostly of simple oxides on GaN. A change of insulator within one group's values was 0.63 eV off, against 1.03 eV for predicting no change, but among the metal oxides alone it was hardly better than predicting no change. Barriers for electrons failed the same check (1.6 eV off, no better than no change), and oxynitrides, the interface's own dipole and the other properties are unchecked.", "properties": {"barrier for holes": {"bar": "missed, with an error in a change of 0.63 eV, where 0.5 was allowed and predicting no change gives 1.03", "least_change_taken_as_resolved": "0.65 eV"}}, "failed": {"barrier for electrons": "an error in a change of 1.63 eV, against a bar of 0.50 and 1.60 for predicting no change"}}, "known_limit": "Against 12 measured cases on GaN and SiC, ten of this method's conduction edges were within about 0.8 eV, as often high as low. MgO's was about 3 eV too low, and that of an oxide of Al and Ti 1.5 eV too high. So a change in the barrier for electrons between insulators was no better than predicting none.", "caveats": ["By our own rule, a cell is partly crystallised if its cations' strongest Bragg peak is over half a perfect crystal's. Glassy ones have 0.15 to 0.4 of it, and some lie between.", "The hybrid's gaps of these glasses can miss those of real films by about 2 eV either way. Silica's is 9.9 eV against a measured 8.9 (Afanas'ev and Stesmans, 2000), and MgO's barriers on GaN are 2.3 eV for holes and 0.1 for electrons, against a measured 1.2 and 2.8 (Supardan and colleagues, 2019)."], "quench_ps": 14.7, "partly_crystallised": false, "density_g_cm3": 5.241, "optical_permittivity_zz": 3.687, "gap_ev": {"r2scan": 3.877, "hse06": 4.93, "dielectric_dependent_pbe0": 5.864, "dielectric_dependent_pbe0_with_vibrations": 5.697}, "cations": {"Al": {"anions_around": 4.125, "median_bond_angstrom": 1.766}, "La": {"anions_around": 6.75, "median_bond_angstrom": 2.491}}, "largest_force_left_ev_angstrom": 0.048, "structure_from_learned_potential": {"lattice_angstrom": [[11.471, 0.0, 0.0], [0.0, 11.471, 0.0], [0.0, 0.0, 11.471]], "sites_fractional": [["Al", 0.9549, 0.074, 0.2807], ["O", 0.5909, 0.37, 0.9299], ["O", 0.3581, 0.9396, 0.683], ["La", 0.6602, 0.0528, 0.8156], ["Al", 0.1047, 0.5666, 0.4421], ["La", 0.9571, 0.3376, 0.2356], ["La", 0.4511, 0.4847, 0.4667], ["La", 0.917, 0.6691, 0.6814], ["O", 0.2651, 0.3792, 0.1376], ["O", 0.598, 0.739, 0.1608], ["O", 0.1023, 0.8247, 0.062], ["La", 0.7592, 0.7748, 0.9305], ["O", 0.0635, 0.303, 0.031], ["La", 0.271, 0.7432, 0.6576], ["O", 0.3886, 0.1042, 0.4895], ["La", 0.391, 0.7766, 0.3574], ["La", 0.2301, 0.0095, 0.1483], ["O", 0.817, 0.8868, 0.7581], ["Al", 0.726, 0.3137, 0.9909], ["La", 0.9482, 0.508, 0.9522], ["O", 0.1658, 0.5815, 0.5817], ["O", 0.1823, 0.0864, 0.6072], ["La", 0.9578, 0.1654, 0.9379], ["O", 0.0575, 0.1798, 0.3182], ["La", 0.7182, 0.8348, 0.2925], ["Al", 0.8913, 0.626, 0.19], ["O", 0.572, 0.4314, 0.6501], ["O", 0.9654, 0.7186, 0.8796], ["La", 0.7835, 0.1095, 0.5213], ["Al", 0.7522, 0.0378, 0.0922], ["Al", 0.0833, 0.8126, 0.912], ["O", 0.3371, 0.5692, 0.7743], ["La", 0.044, 0.8383, 0.4229], ["O", 0.6168, 0.2301, 0.4598], ["Al", 0.2747, 0.6146, 0.9069], ["Al", 0.2043, 0.3581, 0.0003], ["O", 0.8099, 0.6287, 0.0609], ["Al", 0.9603, 0.9387, 0.7282], ["O", 0.3847, 0.3419, 0.3453], ["O", 0.564, 0.7595, 0.8308], ["Al", 0.811, 0.5917, 0.441], ["O", 0.7523, 0.5848, 0.7937], ["O", 0.5594, 0.8863, 0.4081], ["O", 0.8934, 0.1241, 0.1479], ["O", 0.1259, 0.4417, 0.3586], ["La", 0.7904, 0.3962, 0.6977], ["La", 0.5422, 0.5515, 0.8062], ["O", 0.8546, 0.9129, 0.0748], ["O", 0.3177, 0.153, 0.246], ["O", 0.0651, 0.2971, 0.5827], ["O", 0.2069, 0.743, 0.8563], ["O", 0.9828, 0.4925, 0.7487], ["La", 0.1779, 0.4203, 0.71], ["O", 0.932, 0.7622, 0.2445], ["O", 0.0281, 0.8382, 0.6323], ["La", 0.5982, 0.8174, 0.609], ["Al", 0.2985, 0.0015, 0.5555], ["O", 0.053, 0.954, 0.8529], ["O", 0.881, 0.9864, 0.3868], ["O", 0.1095, 0.2085, 0.8037], ["O", 0.317, 0.2945, 0.918], ["O", 0.3719, 0.6399, 0.02], ["O", 0.0524, 0.9574, 0.2417], ["O", 0.4084, 0.5907, 0.2892], ["O", 0.6285, 0.0121, 0.6171], ["O", 0.4819, 0.2591, 0.1061], ["La", 0.4703, 0.8338, 0.0233], ["O", 0.0083, 0.5354, 0.158], ["Al", 0.7069, 0.3472, 0.4065], ["Al", 0.9813, 0.8634, 0.1427], ["O", 0.7385, 0.1577, 0.9867], ["Al", 0.3701, 0.2916, 0.2037], ["O", 0.8253, 0.2591, 0.3682], ["Al", 0.0667, 0.1691, 0.6606], ["O", 0.6478, 0.9477, 0.992], ["O", 0.7716, 0.389, 0.1141], ["O", 0.3891, 0.9148, 0.2091], ["La", 0.5032, 0.2325, 0.6278], ["O", 0.4852, 0.161, 0.8411], ["O", 0.9615, 0.6219, 0.4656], ["La", 0.6153, 0.5327, 0.1692], ["O", 0.7498, 0.7156, 0.5084], ["O", 0.3315, 0.3465, 0.5895], ["O", 0.674, 0.0216, 0.2234], ["O", 0.1742, 0.5014, 0.945], ["La", 0.2153, 0.2537, 0.4321], ["O", 0.608, 0.44, 0.339], ["O", 0.9403, 0.083, 0.6751], ["Al", 0.469, 0.2702, 0.9534], ["O", 0.4403, 0.6939, 0.549], ["O", 0.7828, 0.5936, 0.2917], ["La", 0.2826, 0.0799, 0.8207], ["O", 0.1702, 0.6824, 0.3572], ["O", 0.7806, 0.4537, 0.4982], ["O", 0.7143, 0.2147, 0.696], ["La", 0.5061, 0.0828, 0.3219], ["O", 0.32, 0.9747, 0.9755], ["O", 0.846, 0.3346, 0.8923], ["La", 0.2237, 0.5689, 0.1929], ["O", 0.246, 0.8841, 0.4728]]}, "structure_after_r2scan": {"lattice_angstrom": [[11.074, 0.157, -0.039], [0.157, 11.598, -0.17], [-0.039, -0.17, 11.661]], "sites_fractional": [["Al", 0.9389, 0.0903, 0.2829], ["O", 0.5907, 0.3814, 0.9295], ["O", 0.3435, 0.9485, 0.6853], ["La", 0.6707, 0.0566, 0.8096], ["Al", 0.1066, 0.5655, 0.4496], ["La", 0.9743, 0.3434, 0.2276], ["La", 0.4754, 0.4881, 0.4576], ["La", 0.9232, 0.6619, 0.6827], ["O", 0.2621, 0.3914, 0.1466], ["O", 0.597, 0.7481, 0.1337], ["O", 0.1089, 0.8164, 0.073], ["La", 0.755, 0.7713, 0.9333], ["O", 0.0688, 0.3057, 0.03], ["La", 0.271, 0.7452, 0.6621], ["O", 0.3825, 0.1019, 0.493], ["La", 0.3928, 0.7806, 0.3599], ["La", 0.2166, 0.0318, 0.1614], ["O", 0.8102, 0.8645, 0.7546], ["Al", 0.73, 0.3165, 0.9824], ["La", 0.9378, 0.5074, 0.9504], ["O", 0.1615, 0.5834, 0.5921], ["O", 0.1583, 0.0951, 0.5857], ["La", 0.9634, 0.1647, 0.9363], ["O", 0.0729, 0.1766, 0.2959], ["La", 0.7189, 0.838, 0.2668], ["Al", 0.892, 0.6265, 0.1973], ["O", 0.5766, 0.4323, 0.6376], ["O", 0.9727, 0.7155, 0.8827], ["La", 0.7953, 0.113, 0.5287], ["Al", 0.7521, 0.038, 0.0837], ["Al", 0.0875, 0.8109, 0.9244], ["O", 0.3388, 0.5663, 0.7832], ["La", 0.0411, 0.8405, 0.4268], ["O", 0.6258, 0.227, 0.4525], ["Al", 0.279, 0.6196, 0.9136], ["Al", 0.2065, 0.3719, 0.0075], ["O", 0.8105, 0.6324, 0.0692], ["Al", 0.9566, 0.9232, 0.7429], ["O", 0.3789, 0.3552, 0.352], ["O", 0.5572, 0.7575, 0.8231], ["Al", 0.8088, 0.5796, 0.441], ["O", 0.7655, 0.5783, 0.8111], ["O", 0.5701, 0.8796, 0.4041], ["O", 0.9022, 0.108, 0.1322], ["O", 0.11, 0.4304, 0.3804], ["La", 0.8095, 0.3844, 0.6789], ["La", 0.5562, 0.5516, 0.7962], ["O", 0.8455, 0.8985, 0.0873], ["O", 0.332, 0.1664, 0.2491], ["O", 0.9548, 0.2554, 0.5843], ["O", 0.2224, 0.7536, 0.8658], ["O", 0.9923, 0.4832, 0.7472], ["La", 0.1926, 0.424, 0.7245], ["O", 0.9382, 0.7607, 0.2508], ["O", 0.036, 0.8332, 0.6418], ["La", 0.6046, 0.8174, 0.6126], ["Al", 0.2858, 0.0059, 0.5569], ["O", 0.0435, 0.9483, 0.8705], ["O", 0.8785, 0.9897, 0.3887], ["O", 0.1091, 0.2145, 0.7901], ["O", 0.3151, 0.3114, 0.9144], ["O", 0.3722, 0.6444, 0.0315], ["O", 0.049, 0.9581, 0.2522], ["O", 0.4302, 0.596, 0.2838], ["O", 0.631, 0.014, 0.6168], ["O", 0.4833, 0.2809, 0.1014], ["La", 0.4562, 0.8441, 0.0199], ["O", 0.0148, 0.5358, 0.1655], ["Al", 0.7189, 0.3252, 0.3792], ["Al", 0.9841, 0.8622, 0.1523], ["O", 0.7382, 0.162, 0.9848], ["Al", 0.3771, 0.3048, 0.2089], ["O", 0.8354, 0.2249, 0.334], ["Al", 0.0404, 0.1606, 0.6638], ["O", 0.6475, 0.9546, 0.9804], ["O", 0.7874, 0.3943, 0.1002], ["O", 0.3796, 0.9186, 0.2138], ["La", 0.5068, 0.234, 0.6247], ["O", 0.4865, 0.1708, 0.8392], ["O", 0.9587, 0.6275, 0.4656], ["La", 0.6112, 0.5339, 0.158], ["O", 0.7388, 0.6705, 0.5461], ["O", 0.3214, 0.34, 0.5942], ["O", 0.669, 0.026, 0.2116], ["O", 0.1736, 0.5132, 0.9546], ["La", 0.2171, 0.2537, 0.431], ["O", 0.6166, 0.4177, 0.3104], ["O", 0.9253, 0.0666, 0.708], ["Al", 0.4703, 0.2824, 0.9513], ["O", 0.4414, 0.6948, 0.5481], ["O", 0.7736, 0.6066, 0.2962], ["La", 0.2862, 0.0904, 0.8241], ["O", 0.1794, 0.6726, 0.3669], ["O", 0.7941, 0.4322, 0.4666], ["O", 0.708, 0.2199, 0.697], ["La", 0.5088, 0.0762, 0.3285], ["O", 0.307, 0.001, 0.9844], ["O", 0.8483, 0.3294, 0.8808], ["La", 0.229, 0.5875, 0.1872], ["O", 0.2436, 0.8838, 0.4758]]}, "run_times": ["r²SCAN and HSE06 on the channel's crystal in our DFT code (4 atoms): 11 s on 16 vCPUs (Intel Xeon).", "melt, quench and vibrations of the glass with PET-MAD, 6 runs (100 atoms): 806 to 864 s each on 4 vCPUs (Intel Xeon).", "r²SCAN relaxation of the glass in our DFT code, 6 runs (100 atoms): 93 to 363 s each on 16 vCPUs (AMD EPYC, Intel Xeon).", "levels of the glass in our DFT code, once with HSE06 and twice with dielectric-dependent PBE0, 6 runs (100 atoms): 216 to 385 s each on 16 vCPUs (AMD EPYC).", "melt and quench of the insulator on the channel with PET-MAD, 10 runs (282 atoms): 1,189 to 6,987 s each on 16 vCPUs (AMD EPYC).", "r²SCAN relaxation of the stack in our DFT code, 10 runs (372 atoms): 440 to 746 s each on 16 vCPUs (AMD EPYC, Intel Xeon)."]}